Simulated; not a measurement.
{"formula": "KBiHgBr6", "space_group": "P312", "property": "Bader charges", "method": {"name": "r²SCAN+rVV10, with Bader's analysis of the density", "program": "our DFT code", "known_error": "In our tests on over 100 crystals, our DFT code's and VASP's mean charges of an element differed by 0.01 e in the median, and by about 0.3 e at most, in perchlorates, where our DFT code's match a calculation with all the electrons."}, "notes": ["A Bader charge is not an oxidation state: in a salt it's usually smaller, and in an alloy it also counts how the atoms share the space.", "Our own script averages the atoms' charges, and gives any maximum of the density on a bond between two like atoms of a non-metal or metalloid to those atoms.", "The values leave out spin–orbit coupling.", "The remaining notes are on the crystal's structure and ground state.", "With spin–orbit coupling a gap in r²SCAN+rVV10 is usually too narrow, so it needn't be nearer the real one than the gap without."], "caution": "The crystal's structure or ground state is in some doubt; see the notes after the results.", "structure": {"cell": {"a": 7.299, "c": 6.891}, "sites": [["K", "1a", 0, 0, 0], ["Bi", "1d", "1/3", "2/3", 0.5], ["Hg", "1f", "2/3", "1/3", 0.5], ["Br", "6l", 0.3712, 0.0056, 0.7395]], "relaxed_in": "r²SCAN+rVV10", "starting_structure": "a calculated one from the Alexandria database"}, "values": {"mean_charges_e": {"K": 0.85, "Bi": 1.54, "Hg": 0.8, "Br": -0.53}, "mean_basin_volumes_Å3": {"K": 22.2, "Bi": 22.1, "Hg": 21.1, "Br": 40.9}}, "ground_state": {"method": "r²SCAN+rVV10", "program": "our DFT code", "energy_above_hull_meV_per_atom": 36, "magnetic_order": "none"}, "notes_on_the_results": {"notes": ["The basins leave out 2% of the cell, where the density is under 0.001 electrons per bohr³.", "The remaining notes are on the crystal's structure and ground state.", "Spin–orbit coupling narrows the gap in r²SCAN+rVV10 little, if at all. In our tests on such compounds of Pb, Bi or Po, that gap was typically 20 to 30% narrower than HSE06's, which may itself be too wide."]}, "run_times": {"this_property": ["Our DFT code, r²SCAN+rVV10 single point with Bader charges (9 atoms, 150 k-points): 37 s on 4 vCPUs (Intel Xeon)."]}}